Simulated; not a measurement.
{"formula": "PbSe2", "space_group": "Pa-3", "property": "infrared spectrum", "method": {"name": "r²SCAN+rVV10, from the harmonic vibrations at Γ and the Born charges, with the response to a field in r²SCAN", "program": "dft", "known_error": "In our tests of r²SCAN on 200 measured infrared and Raman lines of 41 crystals, half of the frequencies were within 1.6% and nine in ten within 7%, soft ones worst, but no intensity was compared with a measurement."}, "notes": ["By symmetry, the optical modes are Ag + Eg + 3Tg, seen in Raman spectra alone; 5Tu, seen in infrared spectra alone; and 2Au + 2Eu, seen in neither.", "Only a few kinds of bond are examined in naming a mode's motion, so it may also stretch others.", "The lines are at their harmonic, transverse frequencies. Stability away from Γ wasn't calculated. Intensities are areas, averaged over directions and for a mole of the formula as it's written. A relative one has the largest as 100, and is null where symmetry forbids the line. Only the main shares of the kinetic energy are given.", "The remaining notes are on the crystal's structure and ground state.", "The ground state's two gaps alone don't show whether spin–orbit coupling has inverted the bands.", "Without spin–orbit coupling, the gap in r²SCAN+rVV10 of a compound of Pb, Bi or Po can be far wider than the real one, as it is in PbTe and Bi₂Te₃.", "With spin–orbit coupling a gap in r²SCAN+rVV10 is usually too narrow, unless the bands are inverted, so it needn't be nearer the real one than the gap without."], "caution": "Some of these results are doubtful; see the notes after them.", "values": {"infrared_active_lines": 5, "strongest_line_cm-1": 91, "its_intensity_km_per_mol": 452, "total_intensity_km_per_mol": 533, "highest_polar_longitudinal_frequency_cm-1": 129, "lines": [{"frequency_cm-1": 12, "symmetry": "Eu", "relative_intensity": null, "raman_active": false, "kinetic_energy": "Se 54%, Pb 46%"}, {"frequency_cm-1": 27, "symmetry": "Tu", "relative_intensity": 0, "raman_active": false, "kinetic_energy": "Pb 53%, Se 47%"}, {"frequency_cm-1": 32, "symmetry": "Tu", "relative_intensity": 0, "raman_active": false, "kinetic_energy": "Se 86%", "motion": "shifts Se₂ groups"}, {"frequency_cm-1": 37, "symmetry": "Au", "relative_intensity": null, "raman_active": false, "kinetic_energy": "Se 65%, Pb 35%", "motion": "shifts Se₂ groups"}, {"frequency_cm-1": 64, "symmetry": "Tu", "relative_intensity": 6, "raman_active": false, "kinetic_energy": "Pb 69%, Se 31%"}, {"frequency_cm-1": 73, "symmetry": "Eu", "relative_intensity": null, "raman_active": false, "kinetic_energy": "Pb 54%, Se 46%"}, {"frequency_cm-1": 84, "symmetry": "Tu", "relative_intensity": 12, "raman_active": false, "kinetic_energy": "Pb 59%, Se 41%"}, {"frequency_cm-1": 85, "symmetry": "Au", "relative_intensity": null, "raman_active": false, "kinetic_energy": "Pb 65%, Se 35%"}, {"frequency_cm-1": 91, "symmetry": "Tu", "relative_intensity": 100, "raman_active": false, "kinetic_energy": "Se 51%, Pb 49%"}, {"frequency_cm-1": 118, "symmetry": "Tg", "relative_intensity": null, "raman_active": true, "kinetic_energy": "Se 100%", "motion": "turns Se₂ groups"}, {"frequency_cm-1": 119, "symmetry": "Eg", "relative_intensity": null, "raman_active": true, "kinetic_energy": "Se 100%", "motion": "turns Se₂ groups"}, {"frequency_cm-1": 127, "symmetry": "Tg", "relative_intensity": null, "raman_active": true, "kinetic_energy": "Se 100%", "motion": "turns Se₂ groups"}, {"frequency_cm-1": 264, "symmetry": "Tg", "relative_intensity": null, "raman_active": true, "kinetic_energy": "Se 100%", "motion": "stretches Se–Se"}, {"frequency_cm-1": 271, "symmetry": "Ag", "relative_intensity": null, "raman_active": true, "kinetic_energy": "Se 100%", "motion": "stretches Se–Se"}]}, "structure": {"cell": {"a": 7.179}, "sites": [["Pb", "4a", 0, 0, 0], ["Se", "8c", 0.4048, 0.4048, 0.4048]], "relaxed_in": "r²SCAN+rVV10", "starting_structure": "a calculated one from the Open Quantum Materials Database"}, "ground_state": {"method": "r²SCAN+rVV10", "program": "dft", "energy_above_hull_meV_per_atom": 67, "magnetic_order": "none"}, "notes_on_the_results": {"notes": ["The Born charges, as means over directions and each element's atoms, are 3.77 for Pb and −1.89 for Se. A line's dipole needn't follow from the mean Born charges, since their principal values run from −2.56 to −0.54 for Se. A flat surface's strongest phonon polariton, at which the permittivity is −1, lies at 127 cm⁻¹.", "The lowest vibration at Γ, at 12 cm⁻¹, is too near zero to tell whether the crystal would distort.", "Spin–orbit coupling more than halves the gap in r²SCAN+rVV10, so these values, which leave it out, may be far off.", "The remaining notes are on the crystal's structure and ground state.", "Another structure of this formula, one from the Materials Project in space group I4/mcm, lies 37 meV per atom below the crystal."]}, "run_times": {"this_property": ["r²SCAN+rVV10 finite-difference Γ-point phonons with their ground state (12 atoms, 54 k-points): 32 s on 16 vCPUs (AMD EPYC).", "r²SCAN DFPT permittivity and Born charges with their ground state (12 atoms, 54 k-points, 432-point k-mesh for the density and further k-points of its own for the field's response): 80 s on 16 vCPUs (AMD EPYC).", "Together these used 30 vCPU-minutes."]}}